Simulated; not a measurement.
{"formula": "BiInS3", "space_group": "Pnma", "property": "electronic permittivity and Born charges", "method": {"name": "HSE06 perturbation theory, with the ions held, on the structure from r²SCAN+rVV10", "program": "dft", "known_error": "In our tests of HSE06 on 19 crystals without moments, the electronic permittivity was typically 2% from the measured one, and at worst 35% too low."}, "notes": ["The indices and the reflectance, at normal incidence, hold well below the gap and above the vibrations, and the polarisability is by Clausius and Mossotti's relation. A single permittivity is a mean over directions, and the single index and the reflectance follow from the mean electronic permittivity. The principal indices are listed lowest first, and the birefringence is their spread.", "Tensors have x along a and y in the plane of a and b, and a Born tensor is that of the atom at its site's listed position, with a row for each direction of the field. An element's sites are numbered in the structure's order.", "The structure's stability wasn't tested in HSE06.", "The values leave out spin–orbit coupling.", "The remaining notes are on the crystal's structure and ground state.", "Without spin–orbit coupling, the gap in r²SCAN+rVV10 of a compound of Pb, Bi or Po can be far wider than the real one, as it is in PbTe and Bi₂Te₃.", "With spin–orbit coupling a gap in r²SCAN+rVV10 is usually too narrow, so it needn't be nearer the real one than the gap without."], "caution": "Some of these results are doubtful; see the notes after them.", "structure": {"cell": {"a": 9.333, "b": 3.903, "c": 13.11}, "sites": [["Bi", "4c", 0.0166, 0.25, 0.155], ["In", "4c", 0.1571, 0.25, 0.5428], ["S", "4c", 0.1605, 0.25, 0.9776], ["S", "4c", 0.3053, 0.25, 0.7094], ["S", "4c", 0.4965, 0.25, 0.1153]], "relaxed_in": "r²SCAN+rVV10", "starting_structure": "a calculated one from the Alexandria database"}, "values": {"electronic_permittivity": 8.4, "refractive_index": 2.9, "principal_refractive_indices": [2.753, 2.929, 3.005], "birefringence": 0.252, "reflectance_below_the_gap": 0.237, "electronic_polarisability_Å3_per_formula_unit": 20.3, "electronic_permittivity_tensor": [[7.58, 0, 0], [0, 9.03, 0], [0, 0, 8.58]], "born_charges_e": [{"site": "Bi", "mean": 4.5, "tensor": [[2.72, 0, 0.04], [0, 5.23, 0], [-0.08, 0, 5.55]]}, {"site": "In", "mean": 3.78, "tensor": [[4.57, 0, 0.64], [0, 4.31, 0], [0.34, 0, 2.45]]}, {"site": "S1", "mean": -3.04, "tensor": [[-2.72, 0, -0.48], [0, -3.44, 0], [0.02, 0, -2.95]]}, {"site": "S2", "mean": -2.48, "tensor": [[-2.16, 0, 0.16], [0, -3.74, 0], [0.45, 0, -1.56]]}, {"site": "S3", "mean": -2.76, "tensor": [[-2.41, 0, 0.15], [0, -2.36, 0], [0.28, 0, -3.5]]}]}, "ground_state": {"method": "r²SCAN+rVV10", "program": "dft", "energy_above_hull_meV_per_atom": 0, "magnetic_order": "none"}, "notes_on_the_results": {"notes": ["The field's k-mesh was a little too coarse. So HSE06's response is corrected by two thirds of the change that r²SCAN shows from that mesh to a converged one, since HSE06's electronic permittivity changed by about that share in our tests. Uncorrected, the mean electronic permittivity is 8.35.", "The remaining notes are on the crystal's structure and ground state.", "Learned potentials relaxed some other structures of this formula and put them higher, and DFT didn't calculate them, so one may still be lower."]}, "run_times": {"this_property": ["HSE06 single point (20 atoms, 12 k-points): 46 s on 16 vCPUs (AMD EPYC).", "HSE06 DFPT permittivity and Born charges with their ground state, 2 runs (20 atoms): 13 min (12 k-points) and 7.6 h (63 k-points) on 32 vCPUs.", "r²SCAN DFPT permittivity and Born charges with their ground state, 3 runs (20 atoms): from 42 s (12 k-points) to 5.4 min (63 k-points) on 16 vCPUs, summing to 12 min.", "Together these used 252 vCPU-hours."]}}